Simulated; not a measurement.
{"formula": "C18H24MgN2O10", "space_group": "P-1", "property": "refractive index and optical absorption", "method": {"name": "r²SCAN+rVV10 by independent particles, moved to HSE06's gap, without excitons, local fields, phonons or spin–orbit coupling", "program": "dft", "known_error": "In our tests on three crystals of molecules or rare-gas atoms the refractive index was 6 to 9% too high, partly because their relaxed cells are denser than the measured ones."}, "notes": ["Local fields, which are strong in a molecule or a molecular ion, would lower the index most along its bonds, and can halve the birefringence, though they hardly changed a carbonate's.", "The onsets rest on HSE06's gap, which is too narrow in such crystals, and leave out excitons, which lower a real edge and so take back much of that error, or reverse it. In our two tests, that gap lay 0.3 and 0.4 eV above the measured edge of absorption.", "Coordinates of k are in the reciprocal axes of the conventional cell.", "The remaining notes are on the crystal's structure and ground state.", "In a crystal of molecules, the gap in r²SCAN+rVV10 was typically 35 to 45% narrower than by G₀W₀ in our tests."], "values": {"refractive_index_at_long_wavelengths": 1.7, "electronic_permittivity": 2.89, "refractive_index_at_589_nm": 1.75, "refractive_index_at_589_nm_by_polarisation": {"at 50° from c": 1.48, "at 41° from b": 1.82, "at 38° from a": 1.91}, "birefringence_at_long_wavelengths": 0.364, "birefringence_at_589_nm": 0.42, "abbe_number": 20, "onset_of_direct_absorption_at_1_per_μm_eV": 4.18, "onset_above_band_gap_eV": 0.01, "onset_of_direct_absorption_at_10_per_μm_eV": 4.19, "direct_absorption_at_589_nm_per_μm": 0, "efficiency_of_an_ideal_solar_cell_0.5_μm_thick_by_direct_absorption_percent": 0.0}, "structure": {"cell": {"a": 6.604, "b": 8.958, "c": 9.526, "alpha": 112.99, "beta": 100.09, "gamma": 94.81}, "sites": [["N", "2i", 0.126, 0.6858, 0.2457], ["H", "2i", 0.0774, 0.7584, 0.1898], ["H", "2i", 0.0827, 0.7501, 0.7746], ["H", "2i", 0.076, 0.121, 0.4675], ["H", "2i", 0.2174, 0.2962, 0.1447], ["H", "2i", 0.2439, 0.3827, 0.9197], ["H", "2i", 0.2569, 0.9009, 0.8079], ["H", "2i", 0.2371, 0.0087, 0.6535], ["H", "2i", 0.2582, 0.5984, 0.9677], ["H", "2i", 0.2941, 0.3195, 0.4128], ["H", "2i", 0.3276, 0.4688, 0.7964], ["H", "2i", 0.3575, 0.1558, 0.1094], ["H", "2i", 0.3327, 0.5897, 0.4551], ["Mg", "1a", 0, 0, 0], ["C", "2i", 0.0024, 0.4527, 0.7818], ["C", "2i", 0.2206, 0.4751, 0.8733], ["C", "2i", 0.2389, 0.1611, 0.5272], ["C", "2i", 0.329, 0.0989, 0.6307], ["C", "2i", 0.3379, 0.7343, 0.3214], ["C", "2i", 0.362, 0.2734, 0.4968], ["C", "2i", 0.3738, 0.9366, 0.193], ["C", "2i", 0.4286, 0.6742, 0.4285], ["C", "2i", 0.4605, 0.8526, 0.2929], ["O", "2i", 0.0542, 0.4418, 0.2639], ["O", "2i", 0.1091, 0.869, 0.8049], ["O", "2i", 0.1805, 0.8989, 0.1279], ["O", "2i", 0.2405, 0.1974, 0.0622], ["O", "2i", 0.4936, 0.0447, 0.1795]], "relaxed_in": "r²SCAN+rVV10", "starting_structure": "a measured one from the Crystallography Open Database"}, "ground_state": {"method": "r²SCAN+rVV10", "program": "dft", "energy_above_hull_meV_per_atom": 116, "magnetic_order": "none"}, "notes_on_the_results": {"notes": ["Every transition is moved up by 0.74 eV, which makes the least direct gap 4.18 eV, as in HSE06. That is also its band gap, to within 0.02 eV.", "The transition across r²SCAN+rVV10's least direct gap, at a point near k = (0.01, 0.27, 0.31), is allowed: its Kane energy 2|p|²/m is 1.30 eV, as a mean over polarisations.", "Some polarisation reaches 1 per μm at 4.18 eV, and at 4.59 eV all of them do, a spread of 0.41 eV. The first polarisation lies at 39° from a and the last at 42° from c, 72° apart.", "Up to 11 eV, the mean ε₂, smoothed by 0.1 eV, has peaks of 2.4 at 4.7 eV, 3.5 at 5.3 eV, 1.8 at 7.2 eV and 1.4 at 8.6 eV.", "The remaining notes are on the crystal's structure and ground state.", "Its volume ends 6% smaller than in the measured structure from which it began. The calculation leaves out thermal and zero-point expansion."]}, "run_times": {"this_property": ["HSE06 single point with band energies (55 atoms, 12 k-points, bands at 10 k-points): 92 s on 16 vCPUs (Intel Xeon).", "r²SCAN+rVV10 single point with independent-particle optics (55 atoms, 45 k-points, 215 bands, k·p interpolation between the k-points): 77 s on 16 vCPUs (Intel Xeon).", "r²SCAN+rVV10 single point with independent-particle optics (55 atoms, 45 k-points, 1 k-point for the optics, 76 empty bands): 44 s on 16 vCPUs (Intel Xeon).", "Together these used 57 vCPU-minutes."]}}